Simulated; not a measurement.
{"formula": "SrCu2O2", "space_group": "I4_1/amd", "property": "relaxed structure and ground state", "method": {"name": "PBE", "program": "dft", "in_general": "The crystal is relaxed with density functional theory in a plane-wave PAW code, using PBE, a GGA functional, with spin. DFT starts from a learned potential's guess (PET-MAD or PET-OMat) where that lies near the starting structure, and from the starting structure too where the guess goes far. A few collinear magnetic orders are tried wherever a moment survives, and the relaxation keeps the starting symmetry unless such an order lowers it. All this is at 0 K, for perfectly ordered crystals, without zero-point energy, spin–orbit coupling, a Hubbard U or long-range dispersion forces."}, "values": {"volume_Å3_per_atom": 15.14, "density_g_per_cm3": 5.41, "formation_energy_eV_per_atom": -1.371, "band_gap_eV": 1.81, "least_direct_gap_eV": 1.81, "magnetic_order": "none"}, "structure": {"origin_choice": 2, "cell": {"a": 5.554, "c": 9.815}, "sites": [["Sr", "4a", 0, 0.75, 0.125], ["Cu", "8d", 0, 0, 0.5], ["O", "8e", 0, 0.25, 0.1253]], "relaxed_in": "PBE", "starting_structure": "a calculated one from the Materials Project", "before_relaxation": {"space_group": "I4_1/amd", "origin_choice": 2, "cell": {"a": 5.451, "c": 9.829}, "sites": [["Sr", "4a", 0, 0.75, 0.125], ["Cu", "8d", 0, 0, 0.5], ["O", "8e", 0, 0.25, 0.1248]]}}, "notes_on_the_results": {"notes": ["Relaxed SrCu₂O₂: space group I4_1/amd, 10 atoms in the primitive cell, 15.14 Å³ per atom, 5.41 g/cm³", "Neighbours: Sr has 6 O (2 at 2.46 and 4 at 2.78 Å, the nearest two 180° apart) [SrO₆ octahedron, uneven bonds]. Cu has 2 O at 1.85 Å (180° apart) and 2 Cu at 2.78 Å. O has 2 Cu at 1.85 Å (97° apart) and 3 Sr (1 at 2.46 and 2 at 2.78 Å). The shortest Sr–Cu distance is 3.34 Å and Sr–Sr 3.71 Å.", "Formation energy: −1.371 eV per atom, from fcc Sr (space group Fm-3m), fcc Cu (space group Fm-3m) and O₂ molecules.", "Magnetism: no moments survive from a start with parallel spins.", "Band gap (PBE): 1.81 eV, direct, at Γ."]}, "run_times": {"this_calculation": ["PBE single point, 2 runs (10 atoms): 5 s (75 k-points, spin-polarised) and 9 s (245 k-points) on 4 vCPUs.", "PBE relaxation (10 atoms, 75 k-points, 6 steps): 6 s on 4 vCPUs (AMD EPYC).", "PBE single point with band energies, 2 runs (10 atoms, 75 k-points): 5 s (bands at 3 k-points) and 11 s (bands at 61 k-points) on 4 vCPUs (AMD EPYC).", "Together these used 2.4 vCPU-minutes."]}}